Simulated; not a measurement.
{"material": "amorphous B₀.₈Al₀.₂O₁.₅ on GaN", "family": "amorphous insulators on GaN and silicon carbide", "design": {"channel": "GaN", "host": "B", "guest": "Al", "share": 0.2, "nitrogen": 0}, "what": "one periodic stack of amorphous B₀.₈Al₀.₂O₁.₅ and GaN(0001), with two interfaces", "formula": "Al11Ga120B43H18N120O90", "method": "Quenched from the melt with the learned potential PET-MAD, and partly relaxed in r²SCAN with the channel's inner planes held. The barriers use this stack's line-up, HSE06 edges for the channel, and dielectric-dependent PBE0 edges for the vibrating glass. The channel is two mirrored halves, whose backs are capped with hydrogen and face each other across a gap.", "check_against_measurements": {"summary": "Barriers for holes were compared with 18 photoemission values from three groups, mostly of simple oxides on GaN. A change of insulator within one group's values was 0.63 eV off, against 1.03 eV for predicting no change, but among the metal oxides alone it was hardly better than predicting no change. Barriers for electrons failed the same check (1.6 eV off, no better than no change), and oxynitrides, the interface's own dipole and the other properties are unchecked.", "properties": {"barrier for holes": {"bar": "missed, with an error in a change of 0.63 eV, where 0.5 was allowed and predicting no change gives 1.03", "least_change_taken_as_resolved": "0.65 eV"}}, "failed": {"barrier for electrons": "an error in a change of 1.63 eV, against a bar of 0.50 and 1.60 for predicting no change"}}, "known_limit": "Against 12 measured cases on GaN and SiC, ten of this method's conduction edges were within about 0.8 eV, as often high as low. MgO's was about 3 eV too low, and that of an oxide of Al and Ti 1.5 eV too high. So a change in the barrier for electrons between insulators was no better than predicting none.", "caveats": ["By our own rule, a cell is partly crystallised if its cations' strongest Bragg peak is over half a perfect crystal's. Glassy ones have 0.15 to 0.4 of it, and some lie between.", "The hybrid's gaps of these glasses can miss those of real films by about 2 eV either way. Silica's is 9.9 eV against a measured 8.9 (Afanas'ev and Stesmans, 2000), and MgO's barriers on GaN are 2.3 eV for holes and 0.1 for electrons, against a measured 1.2 and 2.8 (Supardan and colleagues, 2019)."], "quench_ps": 14.1, "partly_crystallised": false, "strongest_bragg_peak_of_the_cations": 0.124, "barriers_ev": {"electrons": 4.706, "holes": 1.456}, "r2scan_gap_at_one_k_point_ev": 1.53, "largest_force_left_ev_angstrom": 0.078, "structure_from_learned_potential": {"lattice_angstrom": [[9.567, 5.524, 0.0], [-9.567, 5.524, 0.0], [0.0, 0.0, 47.132]], "sites_fractional": [["Ga", 0.9973, 0.4947, 0.5965], ["Ga", 0.1675, 0.8339, 0.5951], ["Ga", 0.0041, 0.001, 0.5949], ["Ga", 0.1632, 0.3331, 0.5954], ["Ga", 0.3266, 0.6651, 0.595], ["Ga", 0.3299, 0.1638, 0.5949], ["Ga", 0.4989, 0.4947, 0.5934], ["Ga", 0.6539, 0.8275, 0.5931], ["Ga", 0.495, 0.0027, 0.5938], ["Ga", 0.6657, 0.3348, 0.5961], ["Ga", 0.8292, 0.6733, 0.5935], ["Ga", 0.8339, 0.1643, 0.5949], ["N", 0.1597, 0.6626, 0.5821], ["N", 0.3307, 0.9998, 0.5793], ["N", 0.1661, 0.1682, 0.5818], ["N", 0.3329, 0.4987, 0.5822], ["N", 0.4936, 0.8353, 0.5814], ["N", 0.4984, 0.3284, 0.5816], ["N", 0.6621, 0.6666, 0.5792], ["N", 0.8281, 0.9942, 0.5825], ["N", 0.6678, 0.1677, 0.5826], ["N", 0.8315, 0.504, 0.5838], ["N", 1.0, 0.8317, 0.5813], ["N", 0.996, 0.33, 0.58], ["Ga", 0.1653, 0.666, 0.5406], ["Ga", 0.3328, 0.0, 0.5393], ["Ga", 0.1669, 0.1672, 0.5403], ["Ga", 0.333, 0.4995, 0.5404], ["Ga", 0.4989, 0.8337, 0.5398], ["Ga", 0.4997, 0.332, 0.5401], ["Ga", 0.6663, 0.6667, 0.5389], ["Ga", 0.833, 0.9996, 0.5404], ["Ga", 0.6672, 0.1669, 0.5405], ["Ga", 0.8336, 0.5004, 0.5409], ["Ga", 0.0007, 0.8332, 0.54], ["Ga", 0.9997, 0.3331, 0.5397], ["N", 0.0, 0.5, 0.5266], ["N", 0.1667, 0.8333, 0.5266], ["N", 0.0, 0.0, 0.5266], ["N", 0.1667, 0.3333, 0.5266], ["N", 0.3333, 0.6667, 0.5266], ["N", 0.3333, 0.1667, 0.5266], ["N", 0.5, 0.5, 0.5266], ["N", 0.6667, 0.8333, 0.5266], ["N", 0.5, 0.0, 0.5266], ["N", 0.6667, 0.3333, 0.5266], ["N", 0.8333, 0.6667, 0.5266], ["N", 0.8333, 0.1667, 0.5266], ["Ga", 0.0, 0.5, 0.4851], ["Ga", 0.1667, 0.8333, 0.4851], ["Ga", 0.0, 0.0, 0.4851], ["Ga", 0.1667, 0.3333, 0.4851], ["Ga", 0.3333, 0.6667, 0.4851], ["Ga", 0.3333, 0.1667, 0.4851], ["Ga", 0.5, 0.5, 0.4851], ["Ga", 0.6667, 0.8333, 0.4851], ["Ga", 0.5, 0.0, 0.4851], ["Ga", 0.6667, 0.3333, 0.4851], ["Ga", 0.8333, 0.6667, 0.4851], ["Ga", 0.8333, 0.1667, 0.4851], ["N", 0.1667, 0.6667, 0.4715], ["N", 0.3333, 1.0, 0.4715], ["N", 0.1667, 0.1667, 0.4715], ["N", 0.3333, 0.5, 0.4715], ["N", 0.5, 0.8333, 0.4715], ["N", 0.5, 0.3333, 0.4715], ["N", 0.6667, 0.6667, 0.4715], ["N", 0.8333, 1.0, 0.4715], ["N", 0.6667, 0.1667, 0.4715], ["N", 0.8333, 0.5, 0.4715], ["N", 0.0, 0.8333, 0.4715], ["N", 1.0, 0.3333, 0.4715], ["Ga", 0.1667, 0.6667, 0.43], ["Ga", 0.3333, 1.0, 0.43], ["Ga", 0.1667, 0.1667, 0.43], ["Ga", 0.3333, 0.5, 0.43], ["Ga", 0.5, 0.8333, 0.43], ["Ga", 0.5, 0.3333, 0.43], ["Ga", 0.6667, 0.6667, 0.43], ["Ga", 0.8333, 1.0, 0.43], ["Ga", 0.6667, 0.1667, 0.43], ["Ga", 0.8333, 0.5, 0.43], ["Ga", 0.0, 0.8333, 0.43], ["Ga", 1.0, 0.3333, 0.43], ["N", 0.0, 0.5, 0.4164], ["N", 0.1667, 0.8333, 0.4164], ["N", 0.0, 0.0, 0.4164], ["N", 0.1667, 0.3333, 0.4164], ["N", 0.3333, 0.6667, 0.4164], ["N", 0.3333, 0.1667, 0.4164], ["N", 0.5, 0.5, 0.4164], ["N", 0.6667, 0.8333, 0.4164], ["N", 0.5, 0.0, 0.4164], ["N", 0.6667, 0.3333, 0.4164], ["N", 0.8333, 0.6667, 0.4164], ["N", 0.8333, 0.1667, 0.4164], ["Ga", 0.0, 0.5, 0.3749], ["Ga", 0.1667, 0.8333, 0.3749], ["Ga", 0.0, 0.0, 0.3749], ["Ga", 0.1667, 0.3333, 0.3749], ["Ga", 0.3333, 0.6667, 0.3749], ["Ga", 0.3333, 0.1667, 0.3749], ["Ga", 0.5, 0.5, 0.3749], ["Ga", 0.6667, 0.8333, 0.3749], ["Ga", 0.5, 0.0, 0.3749], ["Ga", 0.6667, 0.3333, 0.3749], ["Ga", 0.8333, 0.6667, 0.3749], ["Ga", 0.8333, 0.1667, 0.3749], ["N", 0.1667, 0.6667, 0.3613], ["N", 0.3333, 1.0, 0.3613], ["N", 0.1667, 0.1667, 0.3613], ["N", 0.3333, 0.5, 0.3613], ["N", 0.5, 0.8333, 0.3613], ["N", 0.5, 0.3333, 0.3613], ["N", 0.6667, 0.6667, 0.3613], ["N", 0.8333, 1.0, 0.3613], ["N", 0.6667, 0.1667, 0.3613], ["N", 0.8333, 0.5, 0.3613], ["N", 0.0, 0.8333, 0.3613], ["N", 1.0, 0.3333, 0.3613], ["H", 0.3333, 1.0, 0.3397], ["H", 0.1667, 0.1667, 0.3397], ["H", 0.3333, 0.5, 0.3397], ["H", 0.5, 0.8333, 0.3397], ["H", 0.6667, 0.6667, 0.3397], ["H", 0.6667, 0.1667, 0.3397], ["H", 0.8333, 0.5, 0.3397], ["H", 0.0, 0.8333, 0.3397], ["H", 1.0, 0.3333, 0.3397], ["Ga", 0.0029, 0.4996, 0.002], ["Ga", 0.1757, 0.8331, 0.0034], ["Ga", 0.9941, 0.9959, 0.999], ["Ga", 0.1719, 0.3472, 0.001], ["Ga", 0.3267, 0.6533, 0.0013], ["Ga", 0.3363, 0.1798, 0.9978], ["Ga", 0.5073, 0.499, 0.0001], ["Ga", 0.6641, 0.8325, 0.0009], ["Ga", 0.5001, 0.0001, 0.9993], ["Ga", 0.6729, 0.3352, 0.0007], ["Ga", 0.8441, 0.6733, 0.0004], ["Ga", 0.835, 0.1601, 0.9983], ["N", 0.1672, 0.6624, 0.0158], ["N", 0.3381, 0.0116, 0.013], ["N", 0.1617, 0.1691, 0.0111], ["N", 0.3438, 0.4984, 0.0158], ["N", 0.4925, 0.8275, 0.0126], ["N", 0.5072, 0.3335, 0.014], ["N", 0.6735, 0.6687, 0.0125], ["N", 0.831, 0.9944, 0.0147], ["N", 0.6716, 0.1672, 0.0129], ["N", 0.8376, 0.5035, 0.0136], ["N", 0.0091, 0.8383, 0.014], ["N", 0.9989, 0.3316, 0.0135], ["Ga", 0.1668, 0.6658, 0.0564], ["Ga", 0.3353, 0.0033, 0.0547], ["Ga", 0.1659, 0.1665, 0.0541], ["Ga", 0.3348, 0.4997, 0.0562], ["Ga", 0.4988, 0.8327, 0.0548], ["Ga", 0.5006, 0.3329, 0.0551], ["Ga", 0.6674, 0.6668, 0.0547], ["Ga", 0.8335, 0.9997, 0.0553], ["Ga", 0.668, 0.1669, 0.0545], ["Ga", 0.8337, 0.5005, 0.0553], ["Ga", 0.001, 0.8345, 0.0553], ["Ga", 0.9993, 0.3321, 0.0551], ["N", 0.0, 0.5, 0.0687], ["N", 0.1667, 0.8333, 0.0687], ["N", 0.0, 0.0, 0.0687], ["N", 0.1667, 0.3333, 0.0687], ["N", 0.3333, 0.6667, 0.0687], ["N", 0.3333, 0.1667, 0.0687], ["N", 0.5, 0.5, 0.0687], ["N", 0.6667, 0.8333, 0.0687], ["N", 0.5, 0.0, 0.0687], ["N", 0.6667, 0.3333, 0.0687], ["N", 0.8333, 0.6667, 0.0687], ["N", 0.8333, 0.1667, 0.0687], ["Ga", 0.0, 0.5, 0.1102], ["Ga", 0.1667, 0.8333, 0.1102], ["Ga", 0.0, 0.0, 0.1102], ["Ga", 0.1667, 0.3333, 0.1102], ["Ga", 0.3333, 0.6667, 0.1102], ["Ga", 0.3333, 0.1667, 0.1102], ["Ga", 0.5, 0.5, 0.1102], ["Ga", 0.6667, 0.8333, 0.1102], ["Ga", 0.5, 0.0, 0.1102], ["Ga", 0.6667, 0.3333, 0.1102], ["Ga", 0.8333, 0.6667, 0.1102], ["Ga", 0.8333, 0.1667, 0.1102], ["N", 0.1667, 0.6667, 0.1238], ["N", 0.3333, 1.0, 0.1238], ["N", 0.1667, 0.1667, 0.1238], ["N", 0.3333, 0.5, 0.1238], ["N", 0.5, 0.8333, 0.1238], ["N", 0.5, 0.3333, 0.1238], ["N", 0.6667, 0.6667, 0.1238], ["N", 0.8333, 1.0, 0.1238], ["N", 0.6667, 0.1667, 0.1238], ["N", 0.8333, 0.5, 0.1238], ["N", 0.0, 0.8333, 0.1238], ["N", 1.0, 0.3333, 0.1238], ["Ga", 0.1667, 0.6667, 0.1653], ["Ga", 0.3333, 1.0, 0.1653], ["Ga", 0.1667, 0.1667, 0.1653], ["Ga", 0.3333, 0.5, 0.1653], ["Ga", 0.5, 0.8333, 0.1653], ["Ga", 0.5, 0.3333, 0.1653], ["Ga", 0.6667, 0.6667, 0.1653], ["Ga", 0.8333, 1.0, 0.1653], ["Ga", 0.6667, 0.1667, 0.1653], ["Ga", 0.8333, 0.5, 0.1653], ["Ga", 0.0, 0.8333, 0.1653], ["Ga", 1.0, 0.3333, 0.1653], ["N", 0.0, 0.5, 0.1789], ["N", 0.1667, 0.8333, 0.1789], ["N", 0.0, 0.0, 0.1789], ["N", 0.1667, 0.3333, 0.1789], ["N", 0.3333, 0.6667, 0.1789], ["N", 0.3333, 0.1667, 0.1789], ["N", 0.5, 0.5, 0.1789], ["N", 0.6667, 0.8333, 0.1789], ["N", 0.5, 0.0, 0.1789], ["N", 0.6667, 0.3333, 0.1789], ["N", 0.8333, 0.6667, 0.1789], ["N", 0.8333, 0.1667, 0.1789], ["Ga", 0.0, 0.5, 0.2204], ["Ga", 0.1667, 0.8333, 0.2204], ["Ga", 0.0, 0.0, 0.2204], ["Ga", 0.1667, 0.3333, 0.2204], ["Ga", 0.3333, 0.6667, 0.2204], ["Ga", 0.3333, 0.1667, 0.2204], ["Ga", 0.5, 0.5, 0.2204], ["Ga", 0.6667, 0.8333, 0.2204], ["Ga", 0.5, 0.0, 0.2204], ["Ga", 0.6667, 0.3333, 0.2204], ["Ga", 0.8333, 0.6667, 0.2204], ["Ga", 0.8333, 0.1667, 0.2204], ["N", 0.1667, 0.6667, 0.234], ["N", 0.3333, 1.0, 0.234], ["N", 0.1667, 0.1667, 0.234], ["N", 0.3333, 0.5, 0.234], ["N", 0.5, 0.8333, 0.234], ["N", 0.5, 0.3333, 0.234], ["N", 0.6667, 0.6667, 0.234], ["N", 0.8333, 1.0, 0.234], ["N", 0.6667, 0.1667, 0.234], ["N", 0.8333, 0.5, 0.234], ["N", 0.0, 0.8333, 0.234], ["N", 1.0, 0.3333, 0.234], ["H", 0.3333, 1.0, 0.2556], ["H", 0.1667, 0.1667, 0.2556], ["H", 0.3333, 0.5, 0.2556], ["H", 0.5, 0.8333, 0.2556], ["H", 0.6667, 0.6667, 0.2556], ["H", 0.6667, 0.1667, 0.2556], ["H", 0.8333, 0.5, 0.2556], ["H", 0.0, 0.8333, 0.2556], ["H", 1.0, 0.3333, 0.2556], ["O", 0.8025, 0.3191, 0.9221], ["O", 0.1473, 0.3986, 0.7355], ["B", 0.5019, 0.7212, 0.6971], ["O", 0.2661, 0.3943, 0.7762], ["O", 0.513, 0.7632, 0.797], ["O", 0.3214, 0.6652, 0.6334], ["B", 0.0537, 0.8239, 0.7758], ["Al", 0.6286, 0.3588, 0.7769], ["B", 0.92, 0.1192, 0.7961], ["O", 0.4097, 0.3809, 0.9188], ["O", 0.1657, 0.814, 0.8867], ["O", 0.5884, 0.6935, 0.7124], ["O", 0.9063, 0.921, 0.7133], ["B", 0.1509, 0.3312, 0.7929], ["B", 0.3182, 0.3668, 0.8977], ["O", 0.446, 0.7276, 0.9379], ["O", 0.3259, 0.1281, 0.6332], ["B", 0.2395, 0.8965, 0.9473], ["O", 0.8361, 0.5629, 0.9105], ["Al", 0.738, 0.7996, 0.7318], ["O", 0.785, 0.6711, 0.7417], ["O", 0.9128, 0.8555, 0.8432], ["Al", 0.691, 0.0256, 0.7543], ["O", 0.558, 0.7177, 0.6305], ["O", 0.1171, 0.895, 0.9404], ["B", 0.2457, 0.3742, 0.7471], ["O", 0.4593, 0.251, 0.7126], ["O", 0.6781, 0.1068, 0.8944], ["B", 0.6868, 0.2891, 0.9377], ["O", 0.3381, 0.822, 0.8013], ["B", 0.867, 0.6246, 0.6822], ["O", 0.7377, 0.9763, 0.72], ["O", 0.6731, 0.2396, 0.7887], ["O", 0.5121, 0.6787, 0.8652], ["B", 0.0896, 0.1483, 0.902], ["O", 0.6614, 0.1418, 0.7294], ["Al", 0.5904, 0.1553, 0.6586], ["O", 0.6667, 0.4857, 0.8015], ["Al", 0.7671, 0.3205, 0.7185], ["O", 0.8699, 0.141, 0.9622], ["B", 0.7242, 0.1734, 0.8028], ["O", 0.3665, 0.4335, 0.8725], ["B", 0.2803, 0.8111, 0.8779], ["O", 0.9761, 0.4319, 0.6333], ["B", 0.7432, 0.4021, 0.6588], ["O", 0.6867, 0.7043, 0.8039], ["B", 0.9893, 0.6219, 0.8037], ["O", 0.1248, 0.3294, 0.6332], ["O", 0.9566, 0.6806, 0.826], ["B", 0.6369, 0.7754, 0.789], ["B", 0.3382, 0.7054, 0.9196], ["O", 0.8088, 0.1312, 0.7839], ["O", 0.7677, 0.9345, 0.6468], ["O", 0.3347, 0.2362, 0.961], ["O", 0.7325, 0.675, 0.8852], ["O", 0.3201, 0.3368, 0.7302], ["B", 0.4691, 0.5447, 0.8575], ["O", 0.8913, 0.2738, 0.8776], ["B", 0.2956, 0.7638, 0.8277], ["B", 0.6207, 0.5645, 0.8136], ["B", 0.8892, 0.0583, 0.7092], ["O", 0.5193, 0.5113, 0.8339], ["Al", 0.0997, 0.9097, 0.9013], ["O", 0.6683, 0.8547, 0.9621], ["O", 0.5026, 0.4848, 0.962], ["O", 0.1403, 0.0696, 0.8895], ["Al", 0.878, 0.5252, 0.9429], ["O", 0.2025, 0.6072, 0.9271], ["B", 0.7946, 0.2364, 0.8983], ["B", 0.4156, 0.2967, 0.7365], ["B", 0.0166, 0.3019, 0.7261], ["O", 0.1287, 0.3928, 0.8157], ["B", 0.4813, 0.0671, 0.941], ["Al", 0.596, 0.0036, 0.702], ["B", 0.4202, 0.1147, 0.7095], ["O", 0.9335, 0.3497, 0.717], ["O", 0.4665, 0.3006, 0.7621], ["O", 0.4749, 0.0719, 0.688], ["Al", 0.7634, 0.1111, 0.8622], ["O", 0.9097, 0.7621, 0.6805], ["O", 0.575, 0.5128, 0.6302], ["B", 0.1893, 0.9461, 0.7287], ["O", 0.2198, 0.8752, 0.6322], ["B", 0.863, 0.9446, 0.84], ["B", 0.9603, 0.8049, 0.8218], ["B", 0.1141, 0.5075, 0.818], ["B", 0.7953, 0.5637, 0.7329], ["O", 0.436, 0.6334, 0.6737], ["B", 0.4136, 0.3642, 0.9476], ["O", 0.9587, 0.084, 0.9129], ["O", 0.8196, 0.5432, 0.658], ["O", 0.8915, 0.0314, 0.818], ["O", 0.1163, 0.9035, 0.7532], ["B", 0.0004, 0.323, 0.6362], ["O", 0.6708, 0.3137, 0.6358], ["O", 0.6775, 0.8656, 0.9153], ["O", 0.0265, 0.6883, 0.7779], ["O", 0.5223, 0.9456, 0.7682], ["O", 0.2424, 0.8171, 0.9683], ["O", 0.0505, 0.1963, 0.7864], ["B", 0.8545, 0.888, 0.6392], ["O", 0.9762, 0.1614, 0.7286], ["O", 0.4769, 0.8276, 0.7015], ["Al", 0.8433, 0.0015, 0.9405], ["O", 0.1762, 0.2906, 0.9027], ["O", 0.711, 0.1323, 0.8295], ["B", 0.4279, 0.671, 0.6473], ["O", 0.8746, 0.185, 0.6352], ["O", 0.9891, 0.964, 0.6327], ["O", 0.3611, 0.7811, 0.896], ["O", 0.5353, 0.0233, 0.9615], ["O", 0.4699, 0.0268, 0.6329], ["O", 0.9969, 0.5028, 0.807], ["O", 0.119, 0.919, 0.7033], ["O", 0.7815, 0.7386, 0.6314], ["O", 0.3476, 0.9875, 0.9308], ["B", 0.9626, 0.8217, 0.9468], ["O", 0.934, 0.9214, 0.9612], ["B", 0.3284, 0.0061, 0.6347], ["B", 0.1495, 0.5412, 0.9519], ["O", 0.3301, 0.8478, 0.8507], ["O", 0.7759, 0.9487, 0.861], ["B", 0.5876, 0.8108, 0.9381], ["O", 0.5536, 0.2006, 0.9311], ["O", 0.0162, 0.5128, 0.9603], ["O", 0.7123, 0.8608, 0.7661], ["O", 0.86, 0.5597, 0.7073], ["O", 0.3297, 0.018, 0.7287], ["O", 0.6842, 0.0706, 0.6684], ["B", 0.459, 0.8465, 0.7878], ["Al", 0.6676, 0.7878, 0.8814], ["O", 0.9087, 0.1043, 0.6811], ["O", 0.2126, 0.6228, 0.8318], ["O", 0.9037, 0.6863, 0.9615], ["O", 0.7413, 0.4305, 0.745], ["B", 0.8211, 0.6713, 0.9032], ["O", 0.0161, 0.8808, 0.7977], ["O", 0.2214, 0.509, 0.9714], ["B", 0.6351, 0.6499, 0.634], ["B", 0.812, 0.0715, 0.6594], ["B", 0.9812, 0.8704, 0.6995], ["O", 0.708, 0.3177, 0.6821], ["O", 0.7245, 0.3819, 0.9609], ["O", 0.9183, 0.8052, 0.9164]]}, "structure_after_r2scan": {"lattice_angstrom": [[9.567, 5.524, 0.0], [-9.567, 5.524, 0.0], [0.0, 0.0, 47.132]], "sites_fractional": [["Ga", 0.9974, 0.4937, 0.5968], ["Ga", 0.1688, 0.8339, 0.5955], ["Ga", 0.0044, 0.0005, 0.5953], ["Ga", 0.1639, 0.3329, 0.5957], ["Ga", 0.3275, 0.6647, 0.5956], ["Ga", 0.3304, 0.1637, 0.5953], ["Ga", 0.5001, 0.4948, 0.5938], ["Ga", 0.6542, 0.827, 0.5933], ["Ga", 0.496, 0.0028, 0.5942], ["Ga", 0.6666, 0.3346, 0.5968], ["Ga", 0.8304, 0.6734, 0.594], ["Ga", 0.8345, 0.1638, 0.5957], ["N", 0.1605, 0.6621, 0.5824], ["N", 0.3319, 0.0001, 0.5794], ["N", 0.1665, 0.1678, 0.582], ["N", 0.3336, 0.4986, 0.5824], ["N", 0.4939, 0.8351, 0.5815], ["N", 0.4995, 0.3285, 0.5819], ["N", 0.6631, 0.6664, 0.5793], ["N", 0.8286, 0.994, 0.5828], ["N", 0.6689, 0.168, 0.5828], ["N", 0.8321, 0.5036, 0.584], ["N", 0.0011, 0.8318, 0.5815], ["N", 0.9962, 0.3293, 0.5802], ["Ga", 0.1654, 0.666, 0.5408], ["Ga", 0.333, 0.0001, 0.5395], ["Ga", 0.167, 0.1672, 0.5405], ["Ga", 0.333, 0.4995, 0.5406], ["Ga", 0.4988, 0.8338, 0.54], ["Ga", 0.4998, 0.332, 0.5404], ["Ga", 0.6664, 0.6666, 0.539], ["Ga", 0.833, 0.9997, 0.5406], ["Ga", 0.6674, 0.167, 0.5408], ["Ga", 0.8336, 0.5004, 0.5411], ["Ga", 0.0008, 0.8331, 0.5402], ["Ga", 0.9997, 0.3329, 0.5399], ["N", 0.0, 0.5, 0.5266], ["N", 0.1667, 0.8333, 0.5266], ["N", 0.0, 0.0, 0.5266], ["N", 0.1667, 0.3333, 0.5266], ["N", 0.3333, 0.6667, 0.5266], ["N", 0.3333, 0.1667, 0.5266], ["N", 0.5, 0.5, 0.5266], ["N", 0.6667, 0.8333, 0.5266], ["N", 0.5, 0.0, 0.5266], ["N", 0.6667, 0.3333, 0.5266], ["N", 0.8333, 0.6667, 0.5266], ["N", 0.8333, 0.1667, 0.5266], ["Ga", 0.0, 0.5, 0.4851], ["Ga", 0.1667, 0.8333, 0.4851], ["Ga", 0.0, 0.0, 0.4851], ["Ga", 0.1667, 0.3333, 0.4851], ["Ga", 0.3333, 0.6667, 0.4851], ["Ga", 0.3333, 0.1667, 0.4851], ["Ga", 0.5, 0.5, 0.4851], ["Ga", 0.6667, 0.8333, 0.4851], ["Ga", 0.5, 0.0, 0.4851], ["Ga", 0.6667, 0.3333, 0.4851], ["Ga", 0.8333, 0.6667, 0.4851], ["Ga", 0.8333, 0.1667, 0.4851], ["N", 0.1667, 0.6667, 0.4715], ["N", 0.3333, 1.0, 0.4715], ["N", 0.1667, 0.1667, 0.4715], ["N", 0.3333, 0.5, 0.4715], ["N", 0.5, 0.8333, 0.4715], ["N", 0.5, 0.3333, 0.4715], ["N", 0.6667, 0.6667, 0.4715], ["N", 0.8333, 1.0, 0.4715], ["N", 0.6667, 0.1667, 0.4715], ["N", 0.8333, 0.5, 0.4715], ["N", 0.0, 0.8333, 0.4715], ["N", 1.0, 0.3333, 0.4715], ["Ga", 0.1667, 0.6667, 0.43], ["Ga", 0.3333, 1.0, 0.43], ["Ga", 0.1667, 0.1667, 0.43], ["Ga", 0.3333, 0.5, 0.43], ["Ga", 0.5, 0.8333, 0.43], ["Ga", 0.5, 0.3333, 0.43], ["Ga", 0.6667, 0.6667, 0.43], ["Ga", 0.8333, 1.0, 0.43], ["Ga", 0.6667, 0.1667, 0.43], ["Ga", 0.8333, 0.5, 0.43], ["Ga", 0.0, 0.8333, 0.43], ["Ga", 1.0, 0.3333, 0.43], ["N", 0.0, 0.5, 0.4164], ["N", 0.1667, 0.8333, 0.4164], ["N", 0.0, 0.0, 0.4164], ["N", 0.1667, 0.3333, 0.4164], ["N", 0.3333, 0.6667, 0.4164], ["N", 0.3333, 0.1667, 0.4164], ["N", 0.5, 0.5, 0.4164], ["N", 0.6667, 0.8333, 0.4164], ["N", 0.5, 0.0, 0.4164], ["N", 0.6667, 0.3333, 0.4164], ["N", 0.8333, 0.6667, 0.4164], ["N", 0.8333, 0.1667, 0.4164], ["Ga", 0.0, 0.5, 0.3749], ["Ga", 0.1667, 0.8333, 0.3749], ["Ga", 0.0, 0.0, 0.3749], ["Ga", 0.1667, 0.3333, 0.3749], ["Ga", 0.3333, 0.6667, 0.3749], ["Ga", 0.3333, 0.1667, 0.3749], ["Ga", 0.5, 0.5, 0.3749], ["Ga", 0.6667, 0.8333, 0.3749], ["Ga", 0.5, 0.0, 0.3749], ["Ga", 0.6667, 0.3333, 0.3749], ["Ga", 0.8333, 0.6667, 0.3749], ["Ga", 0.8333, 0.1667, 0.3749], ["N", 0.1667, 0.6667, 0.3613], ["N", 0.3333, 1.0, 0.3613], ["N", 0.1667, 0.1667, 0.3613], ["N", 0.3333, 0.5, 0.3613], ["N", 0.5, 0.8333, 0.3613], ["N", 0.5, 0.3333, 0.3613], ["N", 0.6667, 0.6667, 0.3613], ["N", 0.8333, 1.0, 0.3613], ["N", 0.6667, 0.1667, 0.3613], ["N", 0.8333, 0.5, 0.3613], ["N", 0.0, 0.8333, 0.3613], ["N", 1.0, 0.3333, 0.3613], ["H", 0.3333, 1.0, 0.3397], ["H", 0.1667, 0.1667, 0.3397], ["H", 0.3333, 0.5, 0.3397], ["H", 0.5, 0.8333, 0.3397], ["H", 0.6667, 0.6667, 0.3397], ["H", 0.6667, 0.1667, 0.3397], ["H", 0.8333, 0.5, 0.3397], ["H", 0.0, 0.8333, 0.3397], ["H", 1.0, 0.3333, 0.3397], ["Ga", 0.0022, 0.5004, 0.0016], ["Ga", 0.175, 0.8338, 0.0028], ["Ga", 0.9918, 0.9959, 0.9991], ["Ga", 0.1711, 0.3468, 0.0002], ["Ga", 0.3264, 0.6537, 0.001], ["Ga", 0.3342, 0.1825, 0.9979], ["Ga", 0.5071, 0.5008, 0.0], ["Ga", 0.6635, 0.8341, 0.001], ["Ga", 0.4997, 0.0022, 0.9993], ["Ga", 0.6725, 0.3372, 0.0008], ["Ga", 0.8432, 0.674, 0.0001], ["Ga", 0.8343, 0.1622, 0.9987], ["N", 0.1673, 0.6636, 0.0154], ["N", 0.3369, 0.0127, 0.0127], ["N", 0.1595, 0.169, 0.0115], ["N", 0.3428, 0.4991, 0.0156], ["N", 0.4918, 0.8291, 0.0126], ["N", 0.5065, 0.3349, 0.014], ["N", 0.6735, 0.6704, 0.0126], ["N", 0.8301, 0.9957, 0.0149], ["N", 0.6707, 0.169, 0.0131], ["N", 0.8379, 0.5051, 0.0137], ["N", 0.0084, 0.8387, 0.0138], ["N", 0.9993, 0.3334, 0.0136], ["Ga", 0.1668, 0.6659, 0.0561], ["Ga", 0.335, 0.0035, 0.0544], ["Ga", 0.1653, 0.1666, 0.054], ["Ga", 0.3346, 0.4997, 0.056], ["Ga", 0.4985, 0.8328, 0.0547], ["Ga", 0.5006, 0.3331, 0.055], ["Ga", 0.6675, 0.6671, 0.0546], ["Ga", 0.8333, 0.9999, 0.0553], ["Ga", 0.6678, 0.1672, 0.0545], ["Ga", 0.8338, 0.5008, 0.0552], ["Ga", 0.0009, 0.8345, 0.0551], ["Ga", 0.9995, 0.3325, 0.0549], ["N", 0.0, 0.5, 0.0687], ["N", 0.1667, 0.8333, 0.0687], ["N", 0.0, 0.0, 0.0687], ["N", 0.1667, 0.3333, 0.0687], ["N", 0.3333, 0.6667, 0.0687], ["N", 0.3333, 0.1667, 0.0687], ["N", 0.5, 0.5, 0.0687], ["N", 0.6667, 0.8333, 0.0687], ["N", 0.5, 0.0, 0.0687], ["N", 0.6667, 0.3333, 0.0687], ["N", 0.8333, 0.6667, 0.0687], ["N", 0.8333, 0.1667, 0.0687], ["Ga", 0.0, 0.5, 0.1102], ["Ga", 0.1667, 0.8333, 0.1102], ["Ga", 0.0, 0.0, 0.1102], ["Ga", 0.1667, 0.3333, 0.1102], ["Ga", 0.3333, 0.6667, 0.1102], ["Ga", 0.3333, 0.1667, 0.1102], ["Ga", 0.5, 0.5, 0.1102], ["Ga", 0.6667, 0.8333, 0.1102], ["Ga", 0.5, 0.0, 0.1102], ["Ga", 0.6667, 0.3333, 0.1102], ["Ga", 0.8333, 0.6667, 0.1102], ["Ga", 0.8333, 0.1667, 0.1102], ["N", 0.1667, 0.6667, 0.1238], ["N", 0.3333, 1.0, 0.1238], ["N", 0.1667, 0.1667, 0.1238], ["N", 0.3333, 0.5, 0.1238], ["N", 0.5, 0.8333, 0.1238], ["N", 0.5, 0.3333, 0.1238], ["N", 0.6667, 0.6667, 0.1238], ["N", 0.8333, 1.0, 0.1238], ["N", 0.6667, 0.1667, 0.1238], ["N", 0.8333, 0.5, 0.1238], ["N", 0.0, 0.8333, 0.1238], ["N", 1.0, 0.3333, 0.1238], ["Ga", 0.1667, 0.6667, 0.1653], ["Ga", 0.3333, 1.0, 0.1653], ["Ga", 0.1667, 0.1667, 0.1653], ["Ga", 0.3333, 0.5, 0.1653], ["Ga", 0.5, 0.8333, 0.1653], ["Ga", 0.5, 0.3333, 0.1653], ["Ga", 0.6667, 0.6667, 0.1653], ["Ga", 0.8333, 1.0, 0.1653], ["Ga", 0.6667, 0.1667, 0.1653], ["Ga", 0.8333, 0.5, 0.1653], ["Ga", 0.0, 0.8333, 0.1653], ["Ga", 1.0, 0.3333, 0.1653], ["N", 0.0, 0.5, 0.1789], ["N", 0.1667, 0.8333, 0.1789], ["N", 0.0, 0.0, 0.1789], ["N", 0.1667, 0.3333, 0.1789], ["N", 0.3333, 0.6667, 0.1789], ["N", 0.3333, 0.1667, 0.1789], ["N", 0.5, 0.5, 0.1789], ["N", 0.6667, 0.8333, 0.1789], ["N", 0.5, 0.0, 0.1789], ["N", 0.6667, 0.3333, 0.1789], ["N", 0.8333, 0.6667, 0.1789], ["N", 0.8333, 0.1667, 0.1789], ["Ga", 0.0, 0.5, 0.2204], ["Ga", 0.1667, 0.8333, 0.2204], ["Ga", 0.0, 0.0, 0.2204], ["Ga", 0.1667, 0.3333, 0.2204], ["Ga", 0.3333, 0.6667, 0.2204], ["Ga", 0.3333, 0.1667, 0.2204], ["Ga", 0.5, 0.5, 0.2204], ["Ga", 0.6667, 0.8333, 0.2204], ["Ga", 0.5, 0.0, 0.2204], ["Ga", 0.6667, 0.3333, 0.2204], ["Ga", 0.8333, 0.6667, 0.2204], ["Ga", 0.8333, 0.1667, 0.2204], ["N", 0.1667, 0.6667, 0.234], ["N", 0.3333, 1.0, 0.234], ["N", 0.1667, 0.1667, 0.234], ["N", 0.3333, 0.5, 0.234], ["N", 0.5, 0.8333, 0.234], ["N", 0.5, 0.3333, 0.234], ["N", 0.6667, 0.6667, 0.234], ["N", 0.8333, 1.0, 0.234], ["N", 0.6667, 0.1667, 0.234], ["N", 0.8333, 0.5, 0.234], ["N", 0.0, 0.8333, 0.234], ["N", 1.0, 0.3333, 0.234], ["H", 0.3333, 1.0, 0.2556], ["H", 0.1667, 0.1667, 0.2556], ["H", 0.3333, 0.5, 0.2556], ["H", 0.5, 0.8333, 0.2556], ["H", 0.6667, 0.6667, 0.2556], ["H", 0.6667, 0.1667, 0.2556], ["H", 0.8333, 0.5, 0.2556], ["H", 0.0, 0.8333, 0.2556], ["H", 1.0, 0.3333, 0.2556], ["O", 0.7995, 0.3256, 0.9223], ["O", 0.1517, 0.3998, 0.736], ["B", 0.5038, 0.727, 0.6987], ["O", 0.274, 0.3925, 0.7759], ["O", 0.5243, 0.794, 0.803], ["O", 0.3232, 0.6643, 0.6339], ["B", 0.059, 0.8597, 0.7741], ["Al", 0.6332, 0.3722, 0.7792], ["B", 0.9228, 0.1553, 0.8007], ["O", 0.3988, 0.3908, 0.9194], ["O", 0.1649, 0.8263, 0.89], ["O", 0.5872, 0.6967, 0.7144], ["O", 0.9018, 0.9221, 0.714], ["B", 0.1722, 0.3742, 0.7944], ["B", 0.3033, 0.3723, 0.8987], ["O", 0.4414, 0.7244, 0.9393], ["O", 0.3284, 0.129, 0.6334], ["B", 0.2336, 0.9044, 0.9474], ["O", 0.8372, 0.5692, 0.91], ["Al", 0.7361, 0.8028, 0.7339], ["O", 0.7867, 0.6773, 0.7437], ["O", 0.9155, 0.8753, 0.8421], ["Al", 0.6901, 0.0308, 0.7564], ["O", 0.5617, 0.7219, 0.6308], ["O", 0.1126, 0.9083, 0.9418], ["B", 0.2499, 0.3738, 0.7472], ["O", 0.4827, 0.2712, 0.7132], ["O", 0.6724, 0.1064, 0.897], ["B", 0.6846, 0.2956, 0.9382], ["O", 0.3554, 0.8613, 0.8073], ["B", 0.865, 0.6264, 0.6832], ["O", 0.7376, 0.9815, 0.722], ["O", 0.6669, 0.2462, 0.7912], ["O", 0.5018, 0.6771, 0.8691], ["B", 0.0783, 0.1556, 0.9031], ["O", 0.6615, 0.1472, 0.7307], ["Al", 0.5958, 0.1574, 0.6593], ["O", 0.6639, 0.4903, 0.8053], ["Al", 0.769, 0.327, 0.7204], ["O", 0.864, 0.1441, 0.9625], ["B", 0.7053, 0.1697, 0.8053], ["O", 0.3466, 0.4324, 0.873], ["B", 0.2872, 0.837, 0.8823], ["O", 0.9757, 0.43, 0.6336], ["B", 0.7494, 0.4038, 0.6596], ["O", 0.678, 0.7062, 0.8051], ["B", 0.0275, 0.6683, 0.8022], ["O", 0.1242, 0.3272, 0.6333], ["O", 0.9857, 0.719, 0.8246], ["B", 0.6341, 0.7861, 0.7919], ["B", 0.3356, 0.7082, 0.9211], ["O", 0.7971, 0.1306, 0.7874], ["O", 0.7742, 0.9339, 0.6495], ["O", 0.3266, 0.2482, 0.9621], ["O", 0.7394, 0.6841, 0.8834], ["O", 0.3239, 0.3376, 0.7295], ["B", 0.4551, 0.5454, 0.8592], ["O", 0.8763, 0.2743, 0.8767], ["B", 0.3148, 0.8077, 0.834], ["B", 0.6137, 0.5688, 0.8159], ["B", 0.8884, 0.0622, 0.7114], ["O", 0.5088, 0.5165, 0.8356], ["Al", 0.0957, 0.9228, 0.9024], ["O", 0.6634, 0.8609, 0.9625], ["O", 0.5068, 0.492, 0.9619], ["O", 0.1339, 0.0815, 0.8904], ["Al", 0.8777, 0.5275, 0.942], ["O", 0.1999, 0.6037, 0.9266], ["B", 0.7872, 0.2387, 0.8987], ["B", 0.4285, 0.3111, 0.7366], ["B", 0.0179, 0.3053, 0.7283], ["O", 0.1991, 0.4669, 0.8158], ["B", 0.4771, 0.0763, 0.9416], ["Al", 0.597, 0.0082, 0.7036], ["B", 0.4298, 0.1323, 0.7095], ["O", 0.9345, 0.354, 0.7198], ["O", 0.4771, 0.3198, 0.7625], ["O", 0.479, 0.0801, 0.6886], ["Al", 0.7454, 0.1077, 0.8633], ["O", 0.9087, 0.7641, 0.6812], ["O", 0.5755, 0.5153, 0.6304], ["B", 0.189, 0.9722, 0.7274], ["O", 0.224, 0.8763, 0.6323], ["B", 0.8689, 0.9677, 0.8413], ["B", 0.9679, 0.832, 0.8204], ["B", 0.1581, 0.5623, 0.8199], ["B", 0.7969, 0.57, 0.7347], ["O", 0.4431, 0.6428, 0.6745], ["B", 0.409, 0.3739, 0.9479], ["O", 0.9457, 0.086, 0.9131], ["O", 0.8229, 0.5454, 0.6587], ["O", 0.9187, 0.0798, 0.8238], ["O", 0.1162, 0.9442, 0.7519], ["B", 0.0003, 0.3213, 0.6368], ["O", 0.6742, 0.3159, 0.6364], ["O", 0.672, 0.8617, 0.9158], ["O", 0.0538, 0.7331, 0.7762], ["O", 0.5214, 0.9571, 0.77], ["O", 0.235, 0.8178, 0.9671], ["O", 0.0413, 0.2608, 0.7911], ["B", 0.8592, 0.8886, 0.6403], ["O", 0.9755, 0.1636, 0.7312], ["O", 0.4772, 0.8325, 0.7031], ["Al", 0.8335, 0.0029, 0.941], ["O", 0.1622, 0.2978, 0.9053], ["O", 0.6795, 0.1185, 0.8313], ["B", 0.4318, 0.6754, 0.648], ["O", 0.8739, 0.1827, 0.636], ["O", 0.9927, 0.9648, 0.633], ["O", 0.363, 0.7993, 0.9], ["O", 0.5315, 0.0302, 0.9615], ["O", 0.4742, 0.0298, 0.6332], ["O", 0.0496, 0.5577, 0.8049], ["O", 0.1186, 0.9325, 0.702], ["O", 0.784, 0.7398, 0.6314], ["O", 0.3422, 0.0023, 0.9321], ["B", 0.9572, 0.825, 0.9472], ["O", 0.9231, 0.92, 0.9618], ["B", 0.3318, 0.0075, 0.6351], ["B", 0.1461, 0.5377, 0.9514], ["O", 0.3496, 0.8942, 0.8567], ["O", 0.7673, 0.9519, 0.8609], ["B", 0.5828, 0.8096, 0.9385], ["O", 0.5507, 0.2101, 0.9317], ["O", 0.0141, 0.5132, 0.96], ["O", 0.7054, 0.8643, 0.7679], ["O", 0.8528, 0.5609, 0.7084], ["O", 0.3293, 0.0422, 0.7278], ["O", 0.6833, 0.0668, 0.6694], ["B", 0.4674, 0.8727, 0.7924], ["Al", 0.6654, 0.7896, 0.8812], ["O", 0.9098, 0.1113, 0.6833], ["O", 0.2306, 0.6679, 0.839], ["O", 0.9026, 0.6885, 0.9613], ["O", 0.75, 0.4399, 0.7478], ["B", 0.8231, 0.6778, 0.9023], ["O", 0.0072, 0.9053, 0.7956], ["O", 0.2177, 0.5061, 0.9711], ["B", 0.6375, 0.6524, 0.6343], ["B", 0.8131, 0.0707, 0.6615], ["B", 0.9786, 0.8755, 0.6997], ["O", 0.7185, 0.3191, 0.6826], ["O", 0.7247, 0.3879, 0.9614], ["O", 0.9159, 0.8101, 0.9167]]}, "definitions": "The barrier for holes is the channel's valence edge less the insulator's, and that for electrons is the insulator's conduction edge less the channel's. By our own rule, the glass's valence edge passes over one filled level for every 20 anions, which in oxides usually puts it 0.2 to 0.7 eV under the highest, and with nitrogen can put it further. Its conduction edge passes over up to as many empty levels that are spread over fewer than ten atoms.", "run_times": ["r²SCAN and HSE06 on the channel's crystal (4 atoms): 11 s on 16 vCPUs (Intel Xeon).", "melt, quench and vibrations of the glass with PET-MAD, 6 runs (125 atoms): 2,141 to 2,921 s each on 4 vCPUs (AMD EPYC).", "r²SCAN relaxation of the glass in the DFT code, 6 runs (125 atoms): 354 to 1,582 s each on 16 vCPUs (AMD EPYC, Intel Xeon).", "levels of the glass in the DFT code, once with HSE06 and twice with dielectric-dependent PBE0, 6 runs (125 atoms): 179 to 398 s each on 16 vCPUs (AMD EPYC, Intel Xeon).", "melt and quench of the insulator on the channel with PET-MAD, 10 runs (312 atoms): 1,239 to 1,897 s each on 16 vCPUs (AMD EPYC).", "r²SCAN relaxation of the stack in the DFT code, 10 runs (402 atoms): 391 to 921 s each on 16 vCPUs (AMD EPYC)."]}